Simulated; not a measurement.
{"formula": "NaMn7O12", "space_group": "Im-3", "property": "electric field gradients and quadrupole couplings", "method": {"name": "r²SCAN+U (U = 1.7 eV on Mn)", "program": "dft", "known_error": "In our tests on 74 crystals, none a known magnet or with a U, 83 quadrupole couplings lay typically 10% from the measured ones, but small ones can be far off, and in four salts with nearly degenerate d orbitals Fe's Mössbauer splittings were mostly 1.6 to 3 times too large."}, "notes": ["The gradients are for atoms at rest. Vzz is the tensor's principal value of largest size. A coupling is the size of eQVzz/h, for the isotope's tabulated quadrupole moment Q (Stone, IAEA, INDC(NDS)-0833, 2021). A site's number counts its element's sites in the structure's order.", "The gradients are those of the magnetic state, whose order, uneven filling of the orbitals or slight distortion can give a site a gradient or an asymmetry that the structure's symmetry forbids. Where it makes a site's atoms differ, the largest is given. An NQR line leaves out the hyperfine field of that order, which would split it.", "The remaining notes are on the crystal's structure and ground state.", "The measured crystal that matches it was made under high pressure, and may be only metastable at normal pressure.", "r²SCAN+U can choose the wrong magnetic order, or give one to a crystal that really has none."], "caution": "Some of these results are doubtful; see the notes after them.", "values": {"sites": {"Na": {"Vzz_1e21_V_per_m2": 0.0}, "Mn1": {"Vzz_1e21_V_per_m2": 9.22, "asymmetry": 0.07, "Vzz_axis": "along ⟨100⟩", "isotope": "55Mn", "quadrupole_coupling_size_MHz": 73.5, "highest_NQR_line_MHz": 22.0}, "Mn2": {"Vzz_1e21_V_per_m2": -0.24, "asymmetry": 0.0, "Vzz_axis": "along ⟨111⟩", "isotope": "55Mn", "quadrupole_coupling_size_MHz": 1.88, "highest_NQR_line_MHz": 0.565}, "O": {"Vzz_1e21_V_per_m2": -9.06, "asymmetry": 0.62, "isotope": "17O", "quadrupole_coupling_size_MHz": 5.61, "highest_NQR_line_MHz": 1.58}}}, "structure": {"cell": {"a": 7.323}, "sites": [["Na", "2a", 0, 0, 0], ["Mn", "6b", 0, 0.5, 0.5], ["Mn", "8c", 0.25, 0.25, 0.25], ["O", "24g", 0, 0.1832, 0.3117]], "relaxed_in": "r²SCAN+U (U = 1.7 eV on Mn)", "starting_structure": "a measured one from the Crystallography Open Database"}, "ground_state": {"method": "r²SCAN+U", "program": "dft", "energy_above_hull_meV_per_atom": 9, "magnetic_order": "ferromagnetic", "kind_of_order_is_decided_in_this_method": false}, "notes_on_the_results": {"notes": ["By Löwdin's projections, Mn1's d orbitals hold 5.02 electrons, and dxy + dx²−y² − (dxz + dyz)/2 − dz² is −0.24, with z along the axis of Vzz; Mn2's d orbitals hold 4.99 electrons, and dxy + dx²−y² − (dxz + dyz)/2 − dz² is −0.03, with z along the axis of Vzz. These counts move charge from anions to cations, so they compare only between sites with like neighbours, and to about 0.03 electron. A positive imbalance makes Vzz more positive, but uneven p orbitals, which aren't counted, often outweigh it.", "At O, a coarser mesh of k-points may change the gradient by up to a quarter, or by 0.04 × 10²¹ V/m² where it is small.", "The remaining notes are on the crystal's structure and ground state.", "The Mn ions lie on a symmetry axis and, by a rough count from the net moment, may have their d level partly filled, and no run started from a Jahn–Teller distortion that alternates from ion to ion. So r²SCAN+U could have missed a gap that needs such a distortion, or an order of the orbitals or charges.", "The electrons with a U may settle in several states, and this is the lowest that a search found in this cell.", "The ground state's Fermi level lies about 0.6 eV above a gap of about 0.5 eV, with 2 electrons between them for every 20 atoms.", "The crystal comes out as a metal with its U, which suits insulators: a U favours moments, and an order of charges or orbitals that would open a gap can be missed."]}, "run_times": {"this_property": ["r²SCAN+U single point with electric field gradients, 2 runs (20 atoms, spin-polarised): 20 s (8×8×8 k-mesh) and 30 s (864 k-points) on 16 vCPUs (AMD EPYC).", "r²SCAN+U single point (20 atoms, 8×8×8 k-mesh, spin-polarised): 29 s on 16 vCPUs (AMD EPYC).", "Together these used 21 vCPU-minutes."]}}